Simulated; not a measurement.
{"formula": "TiFe5", "space_group": "Cmmm", "property": "relaxed structure and formation energy", "method": {"name": "r²SCAN", "program": "dft", "known_error": "On magnetic metals in our tests, it missed measured formation enthalpies by 0.08 eV per atom and volumes by 2% on average. Its competing phases and elements may have used any of our builds. Put on one zero, their energies agreed within 0.13 meV per atom in nine of ten, but about one magnetic run in fifty ended in another state."}, "notes": ["A learned potential took the relaxation's first steps, and DFT finished it. No distortion of lower symmetry was looked for, except any that an order of spins or orbitals brings, so the crystal may be unstable against one.", "The hull is built from a list of measured and predicted phases of these elements, in the same method. Most of those were relaxed by a learned potential and then loosely by DFT, which in a few left the potential's cell as it was.", "In our tests the cohesive energies of 22 transition metals missed by 0.4 eV per atom on average, and a compound carries its elements' errors in proportion.", "The states at the Fermi level are averaged over about 0.1 eV.", "A label such as Fe1 counts that element's sites, in the structure's order.", "The formation energy is relative to ω-Ti (lower in r²SCAN than its usual form) and ferromagnetic bcc Fe.", "Our list of phases has no other structure of this formula, so none was compared.", "r²SCAN puts the magnetic metals Cr, Fe and Co too low in energy beside many of their compounds, so one that has been made can seem unstable, most of all where that element is among its competing phases. In our tests, the formation energies of CoSb, Co₂P, Zr₂Co, HfCo₂, FeGe, FeSi and Cr₃Si lay about 0.1 to 0.2 eV per atom above measured ones, but those of Pt's alloys with Cr or Fe (CrPt₃, FePt, FePt₃ and Fe₃Pt) lay about as far below.", "r²SCAN can give a metal moments that are too large, or that the real one lacks, and can choose the wrong order."], "structure": {"cell": {"a": 4.096, "b": 8.834, "c": 4.033}, "sites": [["Ti", "2a", 0, 0, 0], ["Fe", "2c", 0.5, 0, 0.5], ["Fe", "4i", 0, 0.3305, 0], ["Fe", "4j", 0, 0.1721, 0.5]], "relaxed_in": "r²SCAN", "before_relaxation": {"source": "a calculated one from the Alexandria database", "space_group": "Cmmm", "cell": {"a": 4.067, "b": 8.722, "c": 4.051}, "sites": [["Ti", "2a", 0, 0, 0], ["Fe", "2c", 0.5, 0, 0.5], ["Fe", "4i", 0, 0.3315, 0], ["Fe", "4j", 0, 0.1716, 0.5]]}}, "values": {"formation_energy_eV_per_atom": -0.078, "energy_above_hull_meV_per_atom": 31, "cohesive_energy_eV_per_atom": 4.75, "band_gap_eV": 0.0, "states_at_fermi_level_per_eV_per_atom": 0.65, "unenhanced_sommerfeld_coefficient_mJ_per_K2_per_mol_of_atoms": 1.54, "density_g_per_cm3": 7.44, "volume_Å3_per_atom": 12.16, "magnetic_order": "ferrimagnetic", "kind_of_order_is_decided_in_this_method": true, "net_moment_μB_per_formula_unit": 10.46, "dimensions_of_bonding": 3, "is_polar": false, "nearest_neighbours_Å": {"Fe–Fe": 2.45, "Ti–Fe": 2.53}, "neighbours": {"Ti": "14 Fe (8 at 2.53 to 2.54 and 6 at 2.87 to 2.92 Å)", "Fe1": "10 Fe (4 at 2.51, 4 at 2.55 and 2 at 2.90 Å) and 4 Ti at 2.87 Å", "Fe2": "10 Fe (6 at 2.45 to 2.51 and 4 at 2.87 Å) and 3 Ti (2 at 2.54 and 1 at 2.92 Å)", "Fe3": "11 Fe (6 at 2.45 to 2.55 and 5 at 2.87 to 2.90 Å) and 2 Ti at 2.53 Å"}, "lowest_mixture_of_other_formulas": [{"formula": "TiFe2", "space_group": "Fd-3m", "share_of_atoms": 0.5, "formation_energy_eV_per_atom": -0.218, "structure_is_by_analogy": true}, {"formula": "Fe", "share_of_atoms": 0.5}], "energy_above_that_mixture_meV_per_atom": 31}, "notes_on_the_results": {"notes": ["The TiFe₂ in the mixture lies 7 meV per atom below a measured form, which is in space group P6_3/mmc (COD 1539904).", "The relaxed crystal is itself among the listed phases, one from Alexandria."]}, "run_times": {"relaxation_and_ground_state": ["The learned potential PET-OMat, first guess at the structure, which DFT may not use (6 atoms): 8 s on 4 vCPUs (Intel Xeon).", "r²SCAN single point, 2 runs (6 atoms, spin-polarised): 15 s (128 k-points) and 36 s (640 k-points, light settings) on 4 vCPUs (AMD EPYC).", "r²SCAN relaxation, 3 runs (spin-polarised): from 14 s (6 atoms, 1,152 k-points, 4 steps) to 40 s (12 atoms, 288 k-points, 10 steps) on 16 vCPUs (AMD EPYC), summing to 70 s.", "r²SCAN single point, 23 runs (6 atoms): from 9 s (640 k-points, light settings) to 57 s (640 k-points, spin-polarised, light settings) on 4 vCPUs (AMD EPYC), summing to 9.0 min.", "r²SCAN single point, 21 runs (12 atoms, spin-polarised): from 8 s (320 k-points, light settings) to 32 s (640 k-points) on 16 vCPUs (AMD EPYC), summing to 4.2 min.", "r²SCAN single point with band energies (6 atoms, 1,152 k-points, bands at 456 k-points, spin-polarised): 15 s on 16 vCPUs (AMD EPYC).", "Together these used 2.2 vCPU-hours."]}}